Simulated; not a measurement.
{"formula": "YSeF", "space_group": "P2_1/m", "property": "point defect", "of": {"defect": "interstitial H"}, "method": {"name": "HSE06 supercell at one k-point, with the atoms held where r²SCAN left them after a search in PBEsol, and corrected for its size", "program": "VASP 6.6.1, with our DFT code for the band gap and the permittivities, and pydefect 0.10.1 for the correction", "known_error": "Hydrogen's levels were 0.09 eV from measured ones on average in eight semiconductors, though in wide gaps it came out deep where a shallow state is also seen."}, "notes": ["Charges from +1 to −3 were calculated, in a supercell of 72 atoms whose images lie 10.0 Å apart. There, at one mean-value k-point, away from Γ, VASP relaxed 18 defect structures with PBEsol, and then, with r²SCAN, the best at each charge that the defect held. A relaxation stops, often at its first step in the second functional, once it is predicted to gain under 4 meV more in the first or 8 meV in the second, and that gain is counted. One that runs out of steps may have up to 50 meV left. The size correction (after Kumagai and Oba) uses a static permittivity of 12.8 to 13.7 by axis.", "Only its likeliest places were calculated, so a lower one may have been missed. Only the nearest neighbours are listed, so longer bonds may be left out.", "The remaining notes are on the crystal's structure and ground state.", "The gap in r²SCAN is typically 20 to 30% too narrow, by our tests."], "caution": "Some of these results are doubtful; see the notes after them.", "values": {"host_band_gap_eV": 3.05, "stable_charges": [1, -1], "transition_levels": [{"charges": "+1/-1", "above_valence_band_eV": 1.74, "below_conduction_band_eV": 1.32}]}, "structure": {"cell": {"a": 9.982, "b": 4.086, "c": 13.033, "beta": 104.73}, "sites": [["Y", "2e", 0.0389, 0.25, 0.3799], ["Y", "2e", 0.377, 0.25, 0.8864], ["Y", "2e", 0.5443, 0.25, 0.3726], ["Y", "2e", 0.8831, 0.25, 0.8609], ["Se", "2e", 0.1602, 0.25, 0.9885], ["Se", "2e", 0.3289, 0.25, 0.4819], ["Se", "2e", 0.5868, 0.25, 0.7708], ["Se", "2e", 0.7579, 0.25, 0.2642], ["F", "2e", 0.0859, 0.25, 0.2062], ["F", "2e", 0.5503, 0.25, 0.0444], ["F", "2e", 0.9128, 0.25, 0.6935], ["F", "2e", 1.0189, 0.25, 0.5501]], "relaxed_in": "r²SCAN", "starting_structure": "a calculated one from the Materials Project"}, "ground_state": {"method": "r²SCAN", "program": "our DFT code", "energy_above_hull_meV_per_atom": 12, "magnetic_order": "none"}, "notes_on_the_results": {"notes": ["VASP then ran HSE06 on four of the defect's structures and on the perfect cell, with the atoms held. Those are the states that were stable in r²SCAN or might become so, and the hybrid hasn't tested any other charge. The valence-band top is the perfect cell's highest level, moved by r²SCAN's step from its k-point to the true top, and the gap of 3.1 eV is HSE06's by our DFT code.", "As the Fermi level rises through the gap, the defect's charge goes from +1 to −1. (+1/−1) lies 1.74 eV above the valence-band top and 1.32 eV below the conduction-band bottom. It takes more than one electron at once (negative U), and there the charge 0 lies 0.85 eV higher.", "Counting from the valence-band top, the study from r²SCAN's energies, in the same gap, has (+1/−1) at 1.65 eV.", "At a charge of +1, it has 1 Se at 1.53 Å. At a charge of −1, it has 3 Y at 2.22 to 2.25 Å and 1 Se at 2.53 Å.", "HSE06 often makes so wide a gap too narrow, by a few tenths of an eV or, in the widest, by over 2 eV, so levels may lie further from one edge or both than is given, and one just inside the true gap may be missed."]}, "run_times": {"this_property": ["Our DFT code, r²SCAN single point (24 atoms, 18 k-points): 19 s on 4 vCPUs (AMD EPYC).", "Our DFT code, HSE06 single point with band energies (24 atoms, 18 k-points, bands at 2 k-points): 4.5 min on 16 vCPUs (AMD EPYC).", "Our DFT code, r²SCAN single point with band energies (24 atoms, 36 k-points, bands at 4 k-points): 11 s on 16 vCPUs (AMD EPYC).", "Our DFT code, r²SCAN DFPT Γ-point phonons, permittivity and Born charges with their ground state (24 atoms, 36 k-points, further k-points of its own for the field's response): 3.0 min on 16 vCPUs (AMD EPYC).", "pydefect, finite-size charge corrections, 23 runs: 2 to 3 s each on 4 vCPUs, summing to 51 s.", "Its runs, timed or not, include those on the perfect crystal, and the semilocal search for the defect's structures."]}}